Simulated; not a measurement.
{"formula": "ZrSe3", "space_group": "P2_1/m", "property": "point defect", "of": {"defect": "Zr vacancy"}, "method": {"name": "r²SCAN+rVV10 supercell at one k-point, searched from several starting structures in PBEsol, corrected for its size, and set against HSE06's band edges", "program": "VASP 6.6.1, with our DFT code for the band edges and the permittivity, and pydefect 0.10.1 for the correction", "known_error": "This sort of defect wasn't checked systematically, but donors' levels deeper than 0.1 eV were 0.4 eV from measured ones on average, and anion vacancies' 0.6 eV; formation energies were 0.5 eV off for Schottky and Frenkel pairs, nearly all in halides, and a like calculation of neutral oxygen vacancies was 0.8 eV off."}, "notes": ["Charges from +2 to −4 were calculated, in a supercell of 48 atoms whose images lie 10.3 Å apart. There, at one mean-value k-point, away from Γ, VASP relaxed 20 defect structures with PBEsol, and then, with r²SCAN+rVV10, the best at each charge that the defect held. A relaxation stops, often at its first step in the second functional, once it is predicted to gain under 4 meV more in the first or 8 meV in the second, and that gain is counted. One that runs out of steps may have up to 50 meV left. The size correction (after Kumagai and Oba) uses a static permittivity of 6.9 to 17.4 by axis."], "caution": "Some of these results are doubtful; see the notes after them.", "values": {"host_band_gap_eV": 1.04, "stable_charges": null, "transition_levels": [{"charges": "0/-1", "above_valence_band_eV": null, "below_conduction_band_eV": null}, {"charges": "-1/-2", "above_valence_band_eV": null, "below_conduction_band_eV": null}], "formation_energy_with_fermi_level_at_valence_band_top_eV": {"0": null, "-1": 3.39, "-2": 4.06, "-3": 5.38, "-4": 7.13}, "formation_energy_with_fermi_level_in_mid_gap_eV": null, "growth_for_these_energies": {"favours_the_defect": "most", "chemical_potentials_from_elements_at_0_K_eV": {"Zr": -4.97}, "in_equilibrium_with": ["elemental Se"]}, "opposite_growth": {"chemical_potentials_from_elements_at_0_K_eV": {"Zr": -4.18}, "in_equilibrium_with": ["solid ZrSe₂ from the Materials Project"], "adds_to_formation_energy_eV": 0.79}, "unpaired_electrons": {"0": 2, "-1": 1, "-2": 0}}, "structure": {"cell": {"a": 5.438, "b": 3.762, "c": 9.494, "beta": 97.56}, "sites": [["Zr", "2e", 0.2144, 0.25, 0.3435], ["Se", "2e", 0.0446, 0.25, 0.8267], ["Se", "2e", 0.6141, 0.25, 0.8326], ["Se", "2e", 0.737, 0.25, 0.4456]], "relaxed_in": "r²SCAN+rVV10", "starting_structure": "a measured one from the Crystallography Open Database"}, "ground_state": {"method": "r²SCAN+rVV10", "program": "our DFT code", "energy_above_hull_meV_per_atom": 0, "magnetic_order": "none"}, "notes_on_the_results": {"notes": ["Aligned by the mean electrostatic potential, HSE06's valence-band top lies 0.21 eV below r²SCAN+rVV10's, and its conduction-band bottom 0.22 eV above r²SCAN+rVV10's, whose gap is 0.61 eV with the supercell's settings. Unless it is said below, a deep level stays put while those edges move, so its depth changes by that edge's shift.", "At a charge of 0 and −1 the hole has a wide orbital made of the band's own states, so that hole's energy is counted from the valence-band top, and moves with it from r²SCAN to HSE06.", "At a charge of 0, with two unpaired electrons and 64% of the atoms' spin on four Se, its 8 nearest Se (at first 2.73 to 2.89 Å away) move by up to 0.3 Å outwards and 0.4 Å inwards. At a charge of −1, with one unpaired electron and 78% of the atoms' spin on six Se, its 8 nearest Se (at first 2.73 to 2.89 Å away) move by up to 0.2 Å outwards and 0.1 Å inwards. At a charge of −2, its 8 nearest Se (at first 2.73 to 2.89 Å away) move by up to 0.3 Å outwards.", "The following capture's numbers are only for information, and aren't settled, since the energy of one of its two charges isn't. At a charge of 0 the defect can capture an electron from the conduction-band bottom, which frees 0.66 eV. The atoms then move, by 7.0 amu^½ Å in mass-weighted distance, and give 0.26 eV to phonons, so the emission peaks at 0.40 eV. Of that relaxation, 0.03 eV is the correction for the cell's size, mostly for the ions' polarisation beyond it. The motion and its forces are only those within the cell. By the forces that set off that motion, the phonons' mean energy is 11 meV, and so the Huang–Rhys factor is 24. That makes the band 0.12 eV wide at half its height in the cold, and 0.27 eV at 300 K. The two states' parabolas cross 0.16 eV up, which is the classical barrier to capture without light. Any error in HSE06's gap passes into these energies.", "A separate search, for the crystal's neutral vacancies, which our DFT code relaxed from a learned potential's guesses, found this defect lower, with a formation energy at the valence-band top of 2.12 eV at a charge of 0. So which charges are stable isn't settled, nor is any level or energy that this undercuts.", "These numbers aren't settled, and are only for information. The charges that came out stable are 0, −1 and −2. With the Fermi level at the valence-band top, the formation energy came out at 3.12 eV at a charge of +1 and 3.01 eV at 0. Counted from the valence-band top, the runs put the level (0/−1) at 0.38 eV and the level (−1/−2) at 0.67 eV. In mid-gap the formation energy came out at 2.87 eV.", "With the Fermi level at the valence-band top, the formation energy is 3.75 eV at a charge of +2. By these runs that charge is never stable, and in a larger cell the defect may not keep it.", "The size correction reaches 3.4 eV, so the energy at a charge of −3 and −4 is less sure. Each charge's spin was chosen in PBEsol, at a k-point that splits degenerate levels, so a higher one may be the true one.", "The remaining notes are on the crystal's structure and ground state.", "At its size, the gap in r²SCAN+rVV10 is typically 20 to 40% too narrow, by our tests, and can be under half the real one."]}, "run_times": {"this_property": ["Our DFT code, r²SCAN single point, 2 runs (8 atoms): 15 s (48 k-points) and 20 s (210 k-points) on 4 vCPUs (Intel Xeon).", "Our DFT code, r²SCAN single point with band energies (8 atoms, 120 k-points, bands at 191 k-points): 21 s on 16 vCPUs (Intel Xeon).", "Our DFT code, r²SCAN single point with band energies, 4 runs (8 atoms, 120 k-points): from 7 s (bands at 4 k-points) to 17 s (bands at 29 k-points) on 4 vCPUs, summing to 49 s.", "Our DFT code, HSE06 single point with band energies (8 atoms, 80 k-points, bands at 4 k-points): 56 s on 16 vCPUs (AMD EPYC).", "Our DFT code, r²SCAN DFPT Γ-point phonons, permittivity and Born charges with their ground state (8 atoms, 120 k-points, 480-point k-mesh for the density and further k-points of its own for the field's response): 7.6 min on 16 vCPUs (Intel Xeon).", "pydefect, finite-size charge corrections, 25 runs: 2 to 3 s each on 4 vCPUs (Intel Xeon), summing to 57 s.", "Its runs, timed or not, include those on the perfect crystal, and any on an element, but not those behind its hull of competing phases."]}}